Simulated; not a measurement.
{"film": "Co", "face": "Co(0001)", "precursor": "Co(iPr-amd)2", "co_reactants": ["O3"], "abbreviations": {"HiPr-amd": "N,N'-diisopropylacetamidine, C8H18N2", "iPr-amd": "N,N'-diisopropylacetamidinate, C8H17N2"}, "about": "A calculated cycle of thermal atomic layer deposition (ALD), in growth on one face of the film itself, so it says nothing of nucleation on another material. Its values are calculated, and use a measurement only where they say so. The precursor and the process may never have been tried, and volatility wasn't calculated. * marks an adsorbed species, (g) a gas and (s) a solid. Formulas show which atoms are joined, and no multiple bonds.", "caveat": "In rev-vdW-DF2's tests of this slab with Cl, CO and an adatom, a finer k-mesh than the energies' moved an energy of adsorption by up to 0.02 eV (1.2%), a wider cell (where the site was the same) by 0.01 eV (0.7%), and more held layers by 0.02 eV (0.9%), where the percentages are of those energies' mean size. r²SCAN+rVV10 makes the clean slab a stronger magnet than rev-vdW-DF2 does (1.80 μB an atom against 1.67), and can stand apart on it: counted from CH₄ and H₂, it puts a C atom 0.67 eV higher, against at most 0.13 on the pure metals without spin.", "series": ["Thermal ALD on Co(0001) with O3, in which the metal's precursor changes", "Thermal ALD on Co(0001) from Co(iPr-amd)2, in which the co-reactant changes", "Thermal ALD from Co(iPr-amd)2 and O3, in which the film or its face changes"], "conditions": "Co(iPr-amd)2 at 10 Pa for 2 s, then O3 at 100 Pa for 10 s, each followed by 5 s in vacuum.", "method": {"slab": "The slab was cut from the crystal at rev-vdW-DF2's lattice (a = 2.478, c = 4.003 Å), and is 6.0 Å thick, with its lowest 50% of atoms held. It's a magnet in rev-vdW-DF2, with up to 1.7 μB on an atom, and the learned potentials that proposed its structures take no spin.", "dft": "Plane-wave PAW DFT in our DFT code. Each adsorbed fragment and each step was calculated alone on a slab about 11 to 14 Å wide. Learned potentials proposed poses and paths, and rev-vdW-DF2 gave the structures and the adsorbates' harmonic vibrations. r²SCAN+rVV10, optB88-vdW and RPBE are single points on those. optB88-vdW is close kin to rev-vdW-DF2, so their agreement shows little. RPBE has no dispersion, and can leave a molecule unbound on those structures, which acts as a false barrier to its landing, so its kinetics means little for bulky precursors.", "network": "The steps were listed by rule: the loss of each ligand, the scissions of small fragments, chosen transfers of H and of ligands, and the ways to volatile products. A step outside that list may be faster. A metal complex or silane that any of our cycles doses is taken only in the pose in which it lands, even where a step makes it on the face. Some have a form that is lower by 0.2 to about 2 eV, so such a step can be far too slow. A larger ligand breaks down only by the one or two routes that a rough search with the learned potential PET-MAD found easiest, and takes H in one order. That choice matters: for one Ru precursor, adding other cycles' carbon fragments cut the growth 7 to 600 times, and the precursor's own deposition thousands of times.", "rates": "Harmonic transition-state theory, on the adsorbates' own modes less a saddle's lowest, with those under 50 cm⁻¹ raised to that, and ideal gases with their full entropy. There's no tunnelling, and equivalent paths count once. Diffusion and a molecule's landing in its adsorbed state are assumed to have no barrier. An atom joins or leaves a solid, with no barrier, as a bare adatom. On a flat face a lone one usually lies well above the solid, so the last ligand may leave more easily at a real step or island. A metal atom can also do so with one of the face's O, as at a kink, and in a further run with one halogen. Either can give etching, which may or may not be real. Where DFT's layers of a compound film's own elements, or of Al or Zn, gather into islands, atoms also pass straight between those and the solids, which can speed etching as well as growth, though a step's values are a lone adatom's. Other atoms first have to leave theirs.", "simulation": "Our own mean-field rate equations, with 15 sites a nm² and nothing fitted to measurements, ran from the clean face for up to 100 cycles. Residues can go on building up for thousands, so even a growth that isn't marked as still changing may later fall, or stop. By-products never return, one with a metal, Si or B but no C or H leaves no faster than its vapour pressure in that functional allows (where it isn't also a reactant, and the calculated solids and 100 Pa of O2 can make it up; RPBE's is often many powers of ten above the others', and can give false etching), and the face keeps its structure. In a cycle, residues stay on top and block the face, and a solid that their chemical potentials favour is only noted. The precursor was also run by itself, on the steps that all its cycles on this face share, and once more with its metal's carbides, nitrides, oxides and phosphides free to grow and one atomic layer of the film within reach. Any carbon of its own can also become graphite, with no barrier, in a third such run, and in no other. In those three its own O, and its N except on a nitride, are crowded as its other fragments are. No other solid has a surface of its own, so the model can miss the growth of an oxide that ends a real window. The cycles ended sooner only where they repeated exactly, or were very slow to integrate. Any others are marked as still changing if their deposit varied by over 5% plus 0.005 atoms a nm² in the last 30, unless they swing. A swing's mean can depend on the time steps. Bare foreign adatoms that are under 1e-20 a site name no solid, unless the face also holds islands of them, or bare carbon chains.", "crowding": "A fragment's binding weakens as in DFT's layers of it, or of one with the same two or more atoms other than H, and steeply beyond the densest, which a small cell can make too sharp for a large ligand. Any other, and NH3, is raised by the layer's spreading pressure times its van der Waals footprint, and if it's volatile by at most its binding. Any attraction in DFT's layers is left out, unless single atoms gather into islands. A gas with a calculated vapour pressure counts as volatile above 1e-4 Pa, a sharp switch that can itself start or stop the growth. Only this cycle's own layers lend their curves, so another cycle on this face may crowd the same fragment differently. A molecule that may lie on top of the layer takes almost no room, so one that evaporates slowly can pile up past a layer. A metal complex's saddle is raised as its reactants are, and any other by the mean of its two sides. There are no hydrogen bonds between unlike species, so NH3 and H2O are hindered too much. In 5678 of our rev-vdW-DF2 calculations of a fragment or a saddle in a layer of another, made after this rule was chosen, the mean rise was 0.52 eV, and 0.80 eV by this rule, whose mean error was 0.50 eV (77% of the rises' mean size). 40% of those layers were of O, CO, Cl or F, and 75% on pure metals. A full layer can jam, since a step's products need their whole size in it, which can give a false lack of growth. Growth can be very sensitive to those sizes: making one residue 7% smaller cut one cycle's a hundredfold, and giving fragments that differ only in H their own sizes, in place of one, moved some onsets by over 200 K, in several functionals alike. The model also assumes that H crowds only H, that bare metal atoms crowd only each other, that a co-reactant's own O, N, halogen, Si, B, Al or Zn species crowd only each other (but for O beside a halide or oxide precursor), and that all the rest crowd each other. In DFT's layers those groups do crowd each other. The assumption stands in for a real layer's defects and for reactions on top of it, so the groups' amounts can add up to more than a real face holds. One further run has a single group. Where a layer was calculated in two cells, and its lone fragment binds more strongly in the wider one than in the narrower, that gain is left out, as is any smaller repulsion."}, "checks_against_measurements": ["This model missed our pass mark against published processes (70% of each outcome right, and temperatures within 50 K, better than guessing their median and 75% in order). So did an earlier version, whose cases guided its changes. It ran at its own doses, on flat faces, and is fitted to no case, but wasn't built blind to any. Growth counted, self-limited or not, at any temperature that the paper tried, unless one foreign solid stayed favoured. The figures are rev-vdW-DF2's. Its new cases are too few for a pass. Of 6 processes that grew the metal, it grew it in 3, but all of those are just old cases with one more dose. In 6 that grew an oxide or a nitride, it grew no metal, but nothing else either. For 7 precursors, its temperatures of decomposition were a mean 219 K from the published ones (42% of the absolute temperature; +162 K with its sign), or 120 K (23%; +40 K) if their carbon can become graphite, against 85 K for guessing their median. Many of the published ones are only upper bounds, and one is disputed. On the old cases, which are no test of the changes, it grew the metal in 19 of the 24 that did (RPBE in 4, and rev-vdW-DF2 in 2 if every adsorbate crowds every other), and wrongly in 3 of the 11 that didn't. It was off by 78 K (16%; +58 K) in 18 lowest reported temperatures of growth, against 47 K for guessing, and by 267 K (50%; +255 K) in 8 of decomposition, or 126 K (24%; +37 K) with graphite, against 86 K. Temperatures outside 50 to 650 °C count as those ends, and without graphite 9 of the 15 precursors didn't decompose below 650 °C. Most of the processes that grew the metal burn the ligands of Ru, Rh or Ir, and none confirms the model's growth from a chloride, or of a silicide or an aluminide.", "The model also missed our pass mark on published processes for Co, Cu, Ni, Pt, W and four nitrides, with no silicide or aluminide among them. They were listed beforehand, but the model was then changed after runs on closely related cycles, and a few weren't calculated. In rev-vdW-DF2 it grew the metal in 13 of 15 that did (7 if every adsorbate crowds every other, and 4 in RPBE), though two of those were only a Cu precursor's own decomposition. The count stayed at 13 until more of nitrogen's steps were added, which made it 14, but that came after these results had been seen, so the gain is no test. It grew the metal in just 2 of 12 more that had been set aside as poorer tests. It grew a conducting nitride in 2 of 10 that did, and only from 450 °C. Of 28 that gave an oxide, another nitride or nothing, it wrongly grew the conductor in 11 (4 with that crowding), and nothing in 14. With O₂ or O₃ as the only co-reactant, all 12 processes of Co, Cu, Ni and W really gave oxides, but it gave the metal in 7. It was off by a mean 122 K (23% of the absolute temperature; +89 K with its sign) in 11 lowest reported temperatures of growth, most of all on the nitrides, against 79 K for guessing their median. In 11 temperatures of decomposition, many only bounds and none on Cu or Ni, it was off by 264 K (51%; +264 K), or 135 K (26%; +84 K) with graphite, against 66 K. Those figures count as 650 °C the 2 that didn't grow below that, and the 7 that didn't decompose (1 with graphite).", "Against the tabulated enthalpies of 26 whole reactions of 12 precursors (halides, carbonyls and RuO₄), for each molecule of precursor, the mean absolute error was 1.57 eV (47% of the mean size) in rev-vdW-DF2, 1.59 (47%) in r²SCAN+rVV10, 1.94 (57%) in optB88-vdW and 1.76 (52%) in RPBE. Every one was too far uphill in every method, so the methods' spread doesn't show this error. VASP repeated three of them in all but RPBE, and was a further 0.05 to 0.36 eV uphill (2% to 13% of the error). In rev-vdW-DF2, 93 differences between them of over 0.3 eV (5.1 on average) were 15% off, and 95% had the right sign. So rev-vdW-DF2 missed our pass mark (0.5 eV and 15%). For 3 that burn two precursors' ligands, the mean absolute error was 5.53 eV (8.9% of the mean size) in rev-vdW-DF2, 4.46 (7.1%) in r²SCAN+rVV10, 5.67 (9.1%) in optB88-vdW and 4.88 (7.8%) in RPBE. So rev-vdW-DF2 missed our pass mark (the same).", "Against 15 barriers of small molecules on Ru, Rh, Ir and NiAl, derived from measurements (three are those of functionals that match molecular beams, one of them RPBE), the mean absolute error was 0.41 eV (46% of the mean size) in rev-vdW-DF2, 0.50 (55%) in r²SCAN+rVV10, 0.35 (39%) in optB88-vdW and 0.16 (18%) in RPBE. On average rev-vdW-DF2 put the 7 from the gas 0.56 eV (77%) too low, the 5 splittings on the surface 0.29 eV (31%) too low and the 3 recombinations 0.28 eV (22%) too high. In rev-vdW-DF2, 29 differences between them of over 0.2 eV (0.87 on average) were 58% off, and 86% had the right sign. So rev-vdW-DF2 missed our pass mark (0.2 eV and 25%, with differences under 50% off and 85% right in sign). RPBE met it. Trends between faces are barely tested. No measured case had a halogen, a precursor or a large ligand, or was on Mo or a silicide.", "Against 9 binding energies of H, O and small molecules on Ru, Rh and Ir, derived from measurements, the mean absolute error was 0.33 eV (29% of the mean size) in rev-vdW-DF2, 0.49 (43%) in r²SCAN+rVV10, 0.33 (29%) in optB88-vdW and 0.29 (25%) in RPBE. In rev-vdW-DF2, all of them were too strong. RPBE's error is mostly that of NH₃ and two alkanes, which it binds too weakly or not at all. In rev-vdW-DF2, 7 differences between them of over 0.2 eV (0.61 on average) were 25% off, and 100% had the right sign. So rev-vdW-DF2 missed our pass mark (0.2 eV and 25%, with differences under 50% off and 85% right in sign). Trends between faces are barely tested. No measured case had a halogen, a precursor or a large ligand, or was on Mo or a compound."], "this_network": {"fragments": 101, "steps": {"with a saddle": 188, "with no saddle on their lowest proposed path": 2, "with an estimated top": 3, "dropped, since a fragment of theirs falls apart by itself": 1, "left out for want of a value": 1}, "layers": 17, "left_out": ["CH3NH2* → CH3* + NH2*"]}, "how_steps_are_given": "Each functional's list is the reaction energy and the barrier (electronic, in eV), and log10 of the rate constant per second at 200, 300 and 400 °C. All are for the bare face, and count from reactants that lie apart, so crowding changes them. A rate is the constant times each reactant's coverage, and a landing's is for one site at its dose's pressure. The bonds and the prefactor are rev-vdW-DF2's, and the prefactor goes with the electronic barrier at 300 °C. The lists of fastest steps rank only scissions, chosen transfers and desorption, and not additions or most other reverse steps, which may be faster.", "cycle": {"simulation": "rev-vdW-DF2's at 375 °C", "outcome": "self-limited growth", "its last cycle's balance for each Co atom, to two figures, without traces but with side reactions, which an endless supply of gas can make huge": "Co(iPr-amd)2(g) + 1.2e+07 O3(g) → Co(s) + 0.12 CH3CN(g) + 11 CO2(g) + 3.8 HCN(g) + 0.91 CO(g) + 14 H2(g) + 1.7e+07 O2(g) + 0.38 H2O(g)", "route": "One closed route along that cycle's net flows, for one unit of Co. Others run beside it, so its net reaction needn't be the balance.", "net": {"reaction": "Co(iPr-amd)2(g) + 8 O3(g) → Co(s) + 12 CO2(g) + 4 HCN(g) + 15 H2(g)", "electronic energy, and free energy at 200, 300 and 400 °C with each gas at 1 bar, in eV": {"rev-vdW-DF2": [-47.33, -64.19, -67.09, -70.01], "r²SCAN+rVV10": [-48.39, -65.26, -68.16, -71.08], "optB88-vdW": [-48.19, -65.05, -67.95, -70.87], "RPBE": [-49.91, -66.78, -69.67, -72.59]}, "agreement": "The functionals agree on the sign at 300 °C, where they differ by up to 2.58 eV, or 4% of its mean size.", "by_other_methods": {"about": "Enthalpy at 298 K, partly from measurement. The gases and the solid's free atoms are in each method, in Gaussians, with rev-vdW-DF2's vibrations. The atoms condense by their elements' measured enthalpies of sublimation (CRC Handbook, 2000), and a compound forms from its elements in rev-vdW-DF2. It has no spin–orbit coupling, whose lowering of a heavy atom would put deposition further downhill. No rate or simulation uses it. Against the tabulated enthalpies of 12 reductions of gaseous halides and oxides by H₂, the mean absolute error was 0.46 eV (20% of the mean size) in ωB97M-V, 0.55 (23%) in ωB97M(2) and 0.35 (15%) in CCSD(T). So ωB97M-V missed our pass mark (0.5 eV and 15%). On the 26 reactions by which the slabs' methods were checked, the mean absolute error was 0.72 eV (21% of the mean size) in ωB97M-V, 0.85 (25%) in ωB97M(2) and 0.32 (9.4%) in CCSD(T). On the 3 that burn ligands, the mean absolute error was 1.68 eV (2.7% of the mean size) in ωB97M-V, 1.68 (2.7%) in ωB97M(2) and 0.32 (2.1%) in CCSD(T) (on the 1 that gave a value). No scored case had Rh or Ir. The double hybrid ωB97M(2) can break down on Ni and Co complexes: it gives 4.0 eV for Ni(CO)4 → Ni + 4 CO, over twice CCSD(T)'s 1.9. No scored case had Co.", "enthalpy_at_25_°C_eV": {"ωB97M-V": -55.41, "ωB97M(2)": -55.67}}}, "doses": [{"dose": "Co(iPr-amd)2", "sum": "Co(iPr-amd)2(g) → Co(s) + 4 HCN(g) + 15 H2(g) + 12 C*", "steps": [{"step": "Co(iPr-amd)2(g) → Co(iPr-amd)2*", "rev-vdW-DF2": [-3.02, 0.0, 3.6, 3.6, 3.6], "r²SCAN+rVV10": [-3.11, 0.0, 3.6, 3.6, 3.6], "optB88-vdW": [-3.23, 0.0, 3.6, 3.6, 3.6], "RPBE": [1.28, 1.28, -18.5, -16.0, -14.3]}, {"step": "Co(iPr-amd)2* → Co(iPr-amd)* + iPr-amd*", "note": "Its top is the highest of several saddles.", "rev-vdW-DF2": [-0.56, 0.71, 5.1, 6.4, 7.3], "r²SCAN+rVV10": [-0.61, 0.5, 7.5, 8.3, 8.9], "optB88-vdW": [-0.42, 0.79, 4.3, 5.7, 6.7], "RPBE": [-0.76, 1.03, 1.7, 3.6, 4.9], "bonds_at_the_saddle": "Co–N 2.87 Å", "log10_prefactor": 12.7}, {"step": "Co(iPr-amd)* → Co* + iPr-amd*", "rev-vdW-DF2": [0.1, 0.55, 6.9, 7.9, 8.6], "r²SCAN+rVV10": [0.1, 0.55, 6.8, 7.8, 8.5], "optB88-vdW": [0.12, 0.57, 6.7, 7.7, 8.4], "RPBE": [0.16, 0.85, 3.7, 5.3, 6.4], "bonds_at_the_saddle": "Co–N 2.61 Å", "log10_prefactor": 12.7}, {"step": "iPr-amd* → CH3CH(CH2)NC(CH3)NCH(CH3)CH3* + H*", "times": "2", "rev-vdW-DF2": [-0.18, 0.77, 5.5, 6.6, 7.4], "r²SCAN+rVV10": [-0.29, 0.87, 4.4, 5.7, 6.7], "optB88-vdW": [0.01, 0.94, 3.7, 5.1, 6.2], "RPBE": [0.35, 1.31, -0.3, 1.9, 3.4], "bonds_at_the_saddle": "C–H 1.58 Å", "log10_prefactor": 13.4}, {"step": "CH3CH(CH2)NC(CH3)NCH(CH3)CH3* → CH3CH(CH)NC(CH3)NCH(CH3)CH3* + H*", "times": "2", "rev-vdW-DF2": [-0.08, 0.54, 8.9, 9.7, 10.3], "r²SCAN+rVV10": [0.06, 0.83, 5.8, 7.2, 8.1], "optB88-vdW": [-0.08, 0.58, 8.4, 9.3, 10.0], "RPBE": [-0.18, 0.65, 7.7, 8.7, 9.5], "bonds_at_the_saddle": "C–H 1.70 Å", "log10_prefactor": 14.5}, {"step": "CH3CH(CH)NC(CH3)NCH(CH3)CH3* → CH3CH(CH)NC(CH3)NCH(CH2)CH3* + H*", "times": "2", "rev-vdW-DF2": [-0.06, 0.74, 6.5, 7.6, 8.4], "r²SCAN+rVV10": [-0.07, 0.92, 4.6, 6.0, 7.0], "optB88-vdW": [0.13, 0.82, 5.6, 6.9, 7.8], "RPBE": [0.39, 0.95, 4.2, 5.7, 6.8], "bonds_at_the_saddle": "C–H 1.57 Å", "log10_prefactor": 14.1}, {"step": "CH3CH(CH)NC(CH3)NCH(CH2)CH3* → CH3CH(CH)NC(CH3)NCH(CH)CH3* + H*", "times": "2", "rev-vdW-DF2": [-0.2, 0.56, 8.6, 9.4, 10.0], "r²SCAN+rVV10": [-0.4, 0.76, 6.4, 7.6, 8.5], "optB88-vdW": [-0.17, 0.52, 8.9, 9.7, 10.3], "RPBE": [-0.14, 0.48, 9.4, 10.1, 10.6], "bonds_at_the_saddle": "C–H 1.68 Å", "log10_prefactor": 14.3}, {"step": "CH3CH(CH)NC(CH3)NCH(CH)CH3* → CH3CH(C)NC(CH3)NCH(CH)CH3* + H*", "times": "2", "rev-vdW-DF2": [-0.09, 0.48, 9.0, 9.8, 10.3], "r²SCAN+rVV10": [0.47, 0.93, 4.2, 5.8, 6.9], "optB88-vdW": [-0.09, 0.5, 8.8, 9.6, 10.2], "RPBE": [-0.13, 0.51, 8.7, 9.5, 10.1], "bonds_at_the_saddle": "C–H 1.59 Å", "log10_prefactor": 14.0}, {"step": "CH3CH(C)NC(CH3)NCH(CH)CH3* → CH3CH(CH)NC(CH3)N* + CH3CHC*", "times": "2", "rev-vdW-DF2": [-0.54, 0.58, 7.8, 8.8, 9.5], "r²SCAN+rVV10": [-0.9, 0.26, 11.3, 11.6, 11.9], "optB88-vdW": [-0.5, 0.62, 7.4, 8.4, 9.2], "RPBE": [-0.53, 0.82, 5.2, 6.7, 7.7], "bonds_at_the_saddle": "C–N 2.01 Å", "log10_prefactor": 13.9}, {"step": "CH3CH(CH)NC(CH3)N* → CH3CH(C)NC(CH3)N* + H*", "times": "2", "rev-vdW-DF2": [-0.21, 0.53, 8.7, 9.5, 10.1], "r²SCAN+rVV10": [0.38, 0.8, 5.9, 7.2, 8.1], "optB88-vdW": [-0.24, 0.57, 8.3, 9.2, 9.8], "RPBE": [-0.41, 0.62, 7.7, 8.7, 9.4], "bonds_at_the_saddle": "C–H 1.69 Å", "log10_prefactor": 14.2}, {"step": "CH3CH(C)NC(CH3)N* → CH3C(N)N* + CH3CHC*", "times": "2", "rev-vdW-DF2": [-0.18, 0.75, 6.0, 7.3, 8.2], "r²SCAN+rVV10": [-0.38, 0.47, 8.9, 9.7, 10.2], "optB88-vdW": [-0.1, 0.81, 5.3, 6.7, 7.7], "RPBE": [0.06, 1.08, 2.4, 4.3, 5.7], "bonds_at_the_saddle": "C–N 2.04 Å", "log10_prefactor": 13.8}, {"step": "CH3C(N)N* → CH3CN* + N*", "times": "2", "rev-vdW-DF2": [-0.34, 0.81, 5.2, 6.7, 7.7], "r²SCAN+rVV10": [-0.01, 1.06, 2.5, 4.4, 5.8], "optB88-vdW": [-0.33, 0.78, 5.4, 6.8, 7.8], "RPBE": [-0.22, 0.84, 4.9, 6.4, 7.5], "bonds_at_the_saddle": "C–N 1.96 Å", "log10_prefactor": 13.7}, {"step": "CH3CHC* → CH2CHC* + H*", "times": "4", "rev-vdW-DF2": [-0.06, 0.84, 5.1, 6.4, 7.4], "r²SCAN+rVV10": [-0.16, 0.99, 3.6, 5.1, 6.3], "optB88-vdW": [0.1, 0.95, 4.1, 5.5, 6.6], "RPBE": [0.33, 1.13, 2.0, 3.9, 5.2], "bonds_at_the_saddle": "C–H 1.57 Å", "log10_prefactor": 13.9}, {"step": "CH2CHC* → CHCHC* + H*", "times": "4", "rev-vdW-DF2": [-0.05, 0.45, 9.6, 10.2, 10.7], "r²SCAN+rVV10": [0.1, 0.67, 7.3, 8.3, 9.1], "optB88-vdW": [-0.01, 0.5, 9.0, 9.8, 10.3], "RPBE": [0.05, 0.56, 8.4, 9.3, 9.9], "bonds_at_the_saddle": "C–H 1.66 Å", "log10_prefactor": 14.2}, {"step": "CH3CN* → CH2CN* + H*", "times": "2", "rev-vdW-DF2": [0.39, 0.87, 5.1, 6.4, 7.4], "r²SCAN+rVV10": [0.44, 1.07, 2.9, 4.7, 5.9], "optB88-vdW": [0.45, 0.96, 4.0, 5.6, 6.7], "RPBE": [0.56, 1.07, 2.9, 4.6, 5.9], "bonds_at_the_saddle": "C–H 1.60 Å", "log10_prefactor": 14.0}, {"step": "CH2CN* → CHCN* + H*", "times": "2", "rev-vdW-DF2": [0.15, 0.84, 5.3, 6.6, 7.6], "r²SCAN+rVV10": [0.02, 0.94, 4.2, 5.8, 6.8], "optB88-vdW": [0.22, 0.9, 4.6, 6.1, 7.1], "RPBE": [0.3, 0.96, 4.0, 5.6, 6.7], "bonds_at_the_saddle": "C–H 1.59 Å", "log10_prefactor": 14.0}, {"step": "CHCHC* → CHC* + CH*", "times": "4", "rev-vdW-DF2": [-0.07, 0.83, 4.9, 6.4, 7.4], "r²SCAN+rVV10": [-0.01, 0.93, 3.8, 5.5, 6.6], "optB88-vdW": [-0.05, 0.88, 4.4, 5.9, 7.1], "RPBE": [-0.01, 0.91, 4.1, 5.7, 6.8], "bonds_at_the_saddle": "C–C 2.00 Å", "log10_prefactor": 13.7}, {"step": "CHCN* → CN* + CH*", "times": "2", "rev-vdW-DF2": [-0.37, 0.61, 6.1, 7.2, 8.0], "r²SCAN+rVV10": [-0.04, 0.8, 4.1, 5.6, 6.6], "optB88-vdW": [-0.41, 0.58, 6.4, 7.5, 8.2], "RPBE": [-0.31, 0.67, 5.5, 6.7, 7.6], "bonds_at_the_saddle": "C–C 2.24 Å", "log10_prefactor": 12.6}, {"step": "CHC* → CH* + C*", "times": "4", "rev-vdW-DF2": [0.49, 1.36, -1.0, 1.4, 3.2], "r²SCAN+rVV10": [1.23, 1.84, -6.2, -2.9, -0.5], "optB88-vdW": [0.47, 1.36, -1.1, 1.3, 3.1], "RPBE": [0.66, 1.48, -2.4, 0.3, 2.2], "bonds_at_the_saddle": "C–C 1.91 Å", "log10_prefactor": 13.3}, {"step": "CH* → C* + H*", "times": "8", "rev-vdW-DF2": [0.28, 1.03, 3.3, 5.1, 6.3], "r²SCAN+rVV10": [0.4, 1.22, 1.3, 3.4, 4.9], "optB88-vdW": [0.33, 1.09, 2.7, 4.5, 5.9], "RPBE": [0.44, 1.2, 1.6, 3.6, 5.1], "bonds_at_the_saddle": "C–H 1.66 Å", "log10_prefactor": 14.2}, {"step": "CN* + H* → HCN*", "times": "2", "rev-vdW-DF2": [-0.03, 0.89, 4.2, 5.9, 7.0], "r²SCAN+rVV10": [0.04, 1.07, 2.4, 4.3, 5.7], "optB88-vdW": [-0.03, 0.91, 4.0, 5.7, 6.9], "RPBE": [-0.04, 0.91, 4.0, 5.7, 6.9], "bonds_at_the_saddle": "C–H 1.60 Å", "log10_prefactor": 13.7}, {"step": "CH* + N* → HCN*", "times": "2", "rev-vdW-DF2": [0.03, 1.24, -0.1, 2.2, 3.9], "r²SCAN+rVV10": [-0.79, 0.91, 3.4, 5.1, 6.3], "optB88-vdW": [0.06, 1.26, -0.3, 2.0, 3.7], "RPBE": [-0.16, 1.16, 0.8, 3.0, 4.5], "bonds_at_the_saddle": "C–N 1.89 Å", "log10_prefactor": 13.1}, {"step": "HCN* → HCN(g)", "times": "4", "rev-vdW-DF2": [1.91, 1.91, -3.1, 0.4, 2.8], "r²SCAN+rVV10": [2.08, 2.08, -4.9, -1.1, 1.5], "optB88-vdW": [1.76, 1.76, -1.4, 1.7, 3.9], "RPBE": [1.01, 1.01, 6.5, 8.3, 9.5], "log10_prefactor": 17.2}, {"step": "2 H* → H2*, with no saddle by assumption", "times": "15", "note": "Many starts of H2* fell apart as they relaxed on the learned potential PET-MAD, so the simulation lets it split and rejoin with no saddle, beside any path that has one. DFT didn't test that.", "reaction_energy_eV": {"rev-vdW-DF2": 0.81, "r²SCAN+rVV10": 0.94, "optB88-vdW": 0.78, "RPBE": 0.78}}, {"step": "H2* → H2(g)", "times": "15", "rev-vdW-DF2": [0.29, 0.29, 11.6, 12.0, 12.3], "r²SCAN+rVV10": [0.34, 0.34, 11.0, 11.6, 11.9], "optB88-vdW": [0.22, 0.22, 12.4, 12.7, 12.9], "RPBE": [0.02, 0.02, 13.0, 13.1, 13.1], "log10_prefactor": 14.6}, {"step": "Co* → Co(s)", "reaction_energy_eV": {"rev-vdW-DF2": -1.03, "r²SCAN+rVV10": -0.95, "optB88-vdW": -0.98, "RPBE": -0.94}}]}, {"dose": "O3", "sum": "8 O3(g) + 12 C* → 12 CO2(g)", "steps": [{"step": "O3(g) → 3 O*", "times": "8", "note": "No minimum was found for O3*, whose pieces stand for it.", "rev-vdW-DF2": [-9.59, 0.0, 5.1, 5.0, 5.0], "r²SCAN+rVV10": [-10.3, 0.0, 5.1, 5.0, 5.0], "optB88-vdW": [-9.73, 0.0, 5.1, 5.0, 5.0], "RPBE": [-8.24, 0.0, 5.1, 5.0, 5.0]}, {"step": "C* + O* → CO*", "times": "12", "rev-vdW-DF2": [-0.54, 1.74, -5.0, -1.8, 0.5], "r²SCAN+rVV10": [-0.79, 1.6, -3.5, -0.6, 1.5], "optB88-vdW": [-0.55, 1.76, -5.2, -1.9, 0.4], "RPBE": [-0.97, 1.66, -4.1, -1.0, 1.1], "bonds_at_the_saddle": "C–O 1.80 Å", "log10_prefactor": 13.5}, {"step": "CO* + O* → CO2*", "times": "12", "rev-vdW-DF2": [1.2, 1.43, -2.2, 0.5, 2.4], "r²SCAN+rVV10": [1.07, 1.16, 0.7, 2.8, 4.4], "optB88-vdW": [1.15, 1.41, -2.0, 0.6, 2.5], "RPBE": [0.49, 1.3, -0.8, 1.6, 3.3], "bonds_at_the_saddle": "O–C 1.59 Å", "log10_prefactor": 13.0}, {"step": "CO2* → CO2(g)", "times": "12", "rev-vdW-DF2": [0.16, 0.16, 12.5, 12.6, 12.7], "r²SCAN+rVV10": [0.23, 0.23, 11.7, 12.0, 12.1], "optB88-vdW": [0.21, 0.21, 11.9, 12.1, 12.3], "RPBE": [-0.07, 0.0, 13.0, 13.1, 13.1], "log10_prefactor": 14.0}]}]}, "competing_reactions": {"fastest_steps_of_each_reactant_and_ligand": {"Co(iPr-amd)2*": [{"step": "Co(iPr-amd)2* → Co(iPr-amd)* + iPr-amd*", "values": "as above"}, {"step": "Co(iPr-amd)2* + H* → Co(iPr-amd)* + HiPr-amd*", "note": "Its top is the highest of several saddles.", "rev-vdW-DF2": [-0.19, 0.98, 4.2, 6.0, 7.2], "r²SCAN+rVV10": [0.05, 1.07, 3.2, 5.2, 6.5], "optB88-vdW": [-0.04, 0.98, 4.2, 6.0, 7.2], "RPBE": [-0.2, 0.74, 6.7, 8.0, 9.0], "bonds_at_the_saddle": "Co–N 3.71 Å, N–H 1.45 Å", "log10_prefactor": 14.6}, {"step": "Co(iPr-amd)2* + O* → Co(CH3CH(CH2)NC(CH3)NCH(CH3)CH3)(iPr-amd)* + OH*", "rev-vdW-DF2": [-0.62, 1.09, 2.6, 4.4, 5.6], "r²SCAN+rVV10": [-0.81, 0.92, 4.4, 5.9, 6.9], "optB88-vdW": [-0.47, 1.19, 1.6, 3.5, 4.9], "RPBE": [-0.13, 1.31, 0.3, 2.4, 4.0], "bonds_at_the_saddle": "C–H 1.42 Å, H–O 1.23 Å", "log10_prefactor": 14.0}, {"step": "Co(iPr-amd)2* → Co(iPr-amd)2(g)", "rev-vdW-DF2": [3.02, 3.02, -10.8, -5.1, -1.2], "r²SCAN+rVV10": [3.11, 3.11, -11.7, -5.9, -1.8], "optB88-vdW": [3.23, 3.23, -12.9, -6.9, -2.7], "RPBE": [-1.28, 0.0, 13.0, 13.1, 13.1], "log10_prefactor": 21.4}], "iPr-amd*": [{"step": "iPr-amd* → CH3CH(CH2)NC(CH3)NCH(CH3)CH3* + H*", "values": "as above"}, {"step": "iPr-amd* + O* → CH3CH(CH2)NC(CH3)NCH(CH3)CH3* + OH*", "rev-vdW-DF2": [0.13, 1.46, -1.5, 0.9, 2.5], "r²SCAN+rVV10": [-0.17, 1.28, 0.4, 2.4, 3.9], "optB88-vdW": [0.3, 1.61, -3.1, -0.5, 1.4], "RPBE": [0.6, 1.95, -6.7, -3.4, -1.1], "bonds_at_the_saddle": "C–H 1.51 Å, H–O 1.19 Å", "log10_prefactor": 13.7}]}, "the_precursor_alone": {"about": "One dose and purge of the precursor on the clean face at 400 °C, in rev-vdW-DF2's simulation.", "gases_given_off_less_taken_up_per_nm2": {"H2(g)": 14, "HCN(g)": 3.7, "Co(iPr-amd)2(g)": -0.97, "CH3CN(g)": 0.11, "HiPr-amd(g)": 0.014}, "left_on_each_nm2": {"C*": 11, "C2*": 0.18, "CN*": 0.071}, "one_of_its_routes": "Co(iPr-amd)2(g) → Co(s) + 4 HCN(g) + 15 H2(g) + 12 C*", "steps": [{"step": "Co(iPr-amd)2(g) → Co(iPr-amd)2*", "values": "as above"}, {"step": "Co(iPr-amd)2* → Co(iPr-amd)* + iPr-amd*", "values": "as above"}, {"step": "Co(iPr-amd)* → Co* + iPr-amd*", "values": "as above"}, {"step": "iPr-amd* → CH3CH(CH2)NC(CH3)NCH(CH3)CH3* + H*", "times": "2", "values": "as above"}, {"step": "CH3CH(CH2)NC(CH3)NCH(CH3)CH3* → CH3CH(CH)NC(CH3)NCH(CH3)CH3* + H*", "times": "2", "values": "as above"}, {"step": "CH3CH(CH)NC(CH3)NCH(CH3)CH3* → CH3CH(CH)NC(CH3)NCH(CH2)CH3* + H*", "times": "2", "values": "as above"}, {"step": "CH3CH(CH)NC(CH3)NCH(CH2)CH3* → CH3CH(CH)NC(CH3)NCH(CH)CH3* + H*", "times": "2", "values": "as above"}, {"step": "CH3CH(CH)NC(CH3)NCH(CH)CH3* → CH3CH(C)NC(CH3)NCH(CH)CH3* + H*", "times": "2", "values": "as above"}, {"step": "CH3CH(C)NC(CH3)NCH(CH)CH3* → CH3CH(CH)NC(CH3)N* + CH3CHC*", "times": "2", "values": "as above"}, {"step": "CH3CH(CH)NC(CH3)N* → CH3CH(C)NC(CH3)N* + H*", "times": "2", "values": "as above"}, {"step": "CH3CH(C)NC(CH3)N* → CH3C(N)N* + CH3CHC*", "times": "2", "values": "as above"}, {"step": "CH3C(N)N* → CH3CN* + N*", "times": "2", "values": "as above"}, {"step": "CH3CHC* → CH2CHC* + H*", "times": "4", "values": "as above"}, {"step": "CH2CHC* → CHCHC* + H*", "times": "4", "values": "as above"}, {"step": "CH3CN* → CH2CN* + H*", "times": "2", "values": "as above"}, {"step": "CH2CN* → CHCN* + H*", "times": "2", "values": "as above"}, {"step": "CHCHC* → CHC* + CH*", "times": "4", "values": "as above"}, {"step": "CHCN* → CN* + CH*", "times": "2", "values": "as above"}, {"step": "CHC* → CH* + C*", "times": "4", "values": "as above"}, {"step": "CH* → C* + H*", "times": "8", "values": "as above"}, {"step": "CN* + H* → HCN*", "times": "2", "values": "as above"}, {"step": "CH* + N* → HCN*", "times": "2", "values": "as above"}, {"step": "HCN* → HCN(g)", "times": "4", "values": "as above"}, {"step": "2 H* → H2*, with no saddle by assumption", "times": "15", "values": "as above"}, {"step": "H2* → H2(g)", "times": "15", "values": "as above"}, {"step": "Co* → Co(s)", "values": "as above"}]}, "by_thermodynamics": {"about": "Each reactant's most favourable overall reaction by itself or with the film, whatever its rate, among the calculated solids and this network's gases, by rev-vdW-DF2's free energy at 300 °C.", "Co(iPr-amd)2": {"reaction": "Co(iPr-amd)2(g) → Co(s) + 15/2 C(s) + 2 N2(g) + 17/2 CH4(g)", "electronic energy, and free energy at 200, 300 and 400 °C with each gas at 1 bar, in eV": {"rev-vdW-DF2": [-4.5, -11.55, -12.83, -14.09], "r²SCAN+rVV10": [-3.9, -10.94, -12.23, -13.49], "optB88-vdW": [-4.57, -11.61, -12.9, -14.16], "RPBE": [-5.61, -12.66, -13.94, -15.2]}, "agreement": "The functionals agree on the sign at 300 °C, where they differ by up to 1.71 eV, or 13% of its mean size."}, "O3": {"reaction": "9/4 Co(s) + O3(g) → 3/4 Co3O4(s)", "electronic energy, and free energy at 200, 300 and 400 °C with each gas at 1 bar, in eV": {"rev-vdW-DF2": [-7.45, -6.3, -6.08, -5.86], "r²SCAN+rVV10": [-9.33, -8.19, -7.96, -7.74], "optB88-vdW": [-8.06, -6.91, -6.69, -6.47], "RPBE": [-6.02, -4.87, -4.65, -4.43]}, "agreement": "The functionals agree on the sign at 300 °C, where they differ by up to 3.31 eV, or 52% of its mean size."}}, "decomposition_in_the_gas": {"method": "Single points in Gaussian bases in our DFT code, on PBE0-D3(BJ) structures, for the single steps that a search with the learned potential OrbMol-v2 found likeliest. Saddles have transition-state theory's rates, and bonds that break without one a ceiling, from rejoining at every collision. The rates are for 10 Pa of the vapour in 100 Pa of N2, and are forward ones alone, so less is lost where the products rejoin. Surfaces, chains and routes of several steps aren't counted, and can be far faster. Against 5 measured rates of silanes' and aluminium alkyls' eliminations at high pressure, the rates were off by a mean factor of 18.1 in ωB97M-V, 19.8 in PBE0-D3(BJ) and 86.0 in r²SCAN-D4. As free-energy barriers, in ωB97M-V, 8 differences between them of over 0.2 eV (0.68 on average) were 29% off, and 100% had the right sign. So ωB97M-V missed our pass mark (tenfold, with differences under 50% off and 85% right in sign). No transition metal's rate was checked, nor the slowing at low pressure. These rates aren't in the simulation.", "Co(iPr-amd)2": {"fastest_at_400_°C": "Co(iPr-amd)2 → CoH(iPr-amd) + CH3CH(CH3)NC(CH3)NC(CH3)CH3", "log10 of the calculated channels' forward rate per second at 200, 300 and 400 °C": {"ωB97M-V": [-5.5, -2.3, 0.0], "PBE0-D3(BJ)": [-6.2, -1.9, 0.3], "r²SCAN-D4": [-5.7, -0.9, 1.3], "ωB97M(2)": [-6.5, -2.5, -0.1]}}, "O3": {"fastest_at_400_°C": "O3 → O2 + O", "log10 of a ceiling on the calculated channels' forward rate per second at 200, 300 and 400 °C": {"ωB97M-V": [0.5, 1.8, 2.7], "PBE0-D3(BJ)": [0.5, 1.8, 2.7], "r²SCAN-D4": [-1.4, 0.2, 1.4], "ωB97M(2)": [0.3, 1.6, 2.5], "CCSD(T)": [-1.6, 0.1, 1.3]}}}}, "simulated_growth": {"about": "Simulated every 25 °C. Growth is the metal's atoms a nm² in the last cycle, and counts from 0.15. It's unlimited, as in chemical vapour deposition, if it's over 30 or if a dose of the precursor by itself still deposits over a quarter as much after 200 to 1,900 s of it, on the shared steps, which lack any traps or routes that this cycle's add. That deposit may then still be changing, by tenfold or more. What one reactant deposits otherwise is named at about that share, and etching is a net loss of the metal. Such rates assume an endless supply of gas. Self-limited growth needn't be saturated, since the cycle may clear the residues that stop a reactant by itself. A window is where growth is self-limited, the metal's share of the deposit is within 9 at.% of the film's, the precursor doesn't go on depositing with its residues, and no foreign solid is named. One is named only if it's favoured at the end of every dose (in unlimited growth, of the precursor's), among the elements and the incomplete set of compounds, nearly all binary, that were calculated. The face also has to hold over one atom a nm² of each of its foreign elements, even if only in whole ligands, so a solid may be favoured within a window too. Of several, the one that gains most for each of its atoms is named, though another may be more stable. Wherever growth passed those tests as self-limited, up to five cycles were also run with the precursor's dose 100 times as long, and likewise with that of any co-reactant with Al or Zn. The precursor's part of a deposit is its metal, and that co-reactant's is all the rest. Unless that part was then under 4.5 atoms a nm², or under 7.5 times the usual growth, whole runs followed with the dose 10 and 100 times as long, and one that swings gives its mean. A rise from one length to the next is steep if each usual dose's length adds over 0.15 atoms a nm², and over a quarter of the usual growth. Growth doesn't count as self-limited where that part passes 45 atoms a nm² (80 for the precursor on a metal, with a co-reactant of Si or B, or with one of Al or Zn where the precursor alone deposits under 0.15) with or after a steep rise, even if it then levels off. Where the hundredfold dose gave under 45, but over 13.5 and over 22.5 times the usual growth, a dose 1,000 times as long was run too, which counts only if its own rise is steep. All those runs start from the clean face, which a longer dose can poison sooner, so a rise can be missed. The amounts are given up to 400 °C, and not for the further runs. All four functionals put every checked deposition from a halide, a carbonyl or RuO4 too far uphill, by about half of its enthalpy's mean size, so a lack of growth, or etching, may be false even where they agree.", "doubt": "With O2 or O3 alone, all 12 checked published processes of Co, Cu, Ni and W gave oxides, which can't grow in these cycles, so the growth of metallic Co is probably false. With no Hubbard U, rev-vdW-DF2 forms CoO from its elements with a static energy of -1.58 eV, 32% less in size than r²SCAN+rVV10's -2.33, so it may miss an oxide. As the precursor lands, a ligand already lets go of much of its hold on the metal, so its binding includes that, and its first barriers aren't those of the whole molecule. Whether a search finds such a form is partly chance, and can make similar precursors' binding differ by over 2 eV. The precursor's carbon has no sink in the model's main runs, so any that stays shuts the face, and limits the growth by assumption. A lack of deposition by the precursor alone, or a window's upper end, is therefore no sign that it's stable. In the other limit, if its carbon can also become graphite with no barrier, which may be too easy, the precursor alone first goes on depositing at 375 °C in rev-vdW-DF2. Only bare C atoms and chains become graphite, so any other fragments can jam the face, and delay that by over 100 K. CoO leaves as fast as its vapour pressure in the model allows at 650 °C in RPBE. That rate is an upper bound, and the pressure can be several powers of ten off, so any etching, onset or end of growth there is unsure. Each functional takes free Co(iPr-amd)2 at its own lowest spin, with 1 unpaired electron in rev-vdW-DF2, but 3 in r²SCAN+rVV10 and 3 in RPBE. On the face they all began from rev-vdW-DF2's spin, so one that favours another may bind it too weakly, by up to several tenths of an eV. Near or below the simulated amounts of C*, DFT's layers rebuild the face or react, so their saturation is unsure, and a real face may go on reacting. Whether rev-vdW-DF2 has a window rests on which adsorbates are assumed to crowd each other.", "rev-vdW-DF2": {"outcomes": {"50 to 325 °C": "no growth of Co, with solid Co3O4 favoured", "350 to 650 °C": "self-limited growth"}, "°C": [100, 150, 200, 250, 300, 350, 400], "Co in a cycle": [0, 0, 0, 0, 0, 1.0, 1.4], "Co from the precursor alone, with no sink for its carbon": [0, 0, 0, 0, 0, 0, 0], "Co from the precursor alone, if its residues can form solids, and its carbon graphite, with no barrier": [0.0096, 0, 0, 0, 0.016, 0.1, 0.6], "C left in broken ligands by its first dose": [10, 9.6, 8.4, 8.7, 10, 12], "at_325_°C_where_the_cycles_give_no_growth": {"left_on_each_nm2": {"NO*": 3.5, "CoO(iPr-amd)*": 1.0}, "most_limiting_step": "The face is still slowly filling with C, of which the doses remove less than they bring."}}, "r²SCAN+rVV10": {"outcomes": {"50 to 275 °C": "no growth of Co, with solid Co3O4 favoured", "300 °C": "self-limited growth, with solid Co3O4 favoured", "325 to 650 °C": "self-limited growth"}, "°C": [100, 150, 200, 250, 300, 350, 400], "Co in a cycle": [0, 0, 0, 0, 1.1, 1.1, 1.1], "Co from the precursor alone, with no sink for its carbon": [0, 0, 0, 0, 0, 0, 0], "Co from the precursor alone, if its residues can form solids, and its carbon graphite, with no barrier": [0, 0.03, 0.31, 2.1, 6.9, 28, 120], "C left in broken ligands by its first dose": [10, 8.7, 6.2, 7.0, 8.8, 9.4, 9.5], "at_275_°C_where_the_cycles_give_no_growth": {"left_on_each_nm2": {"O*": 19, "CN*": 2.4, "CoO(iPr-amd)*": 0.96}}}, "optB88-vdW": {"outcomes": {"50 to 325 °C": "no growth of Co, with solid Co3O4 favoured", "350 to 650 °C": "self-limited growth"}, "°C": [100, 150, 200, 250, 300, 350, 400], "Co in a cycle": [0, 0, 0, 0, 0, 1.3, 1.6], "Co from the precursor alone, with no sink for its carbon": [0, 0, 0, 0, 0, 0, 0], "Co from the precursor alone, if its residues can form solids, and its carbon graphite, with no barrier": [0.018, 0.026, 0.0083, 0, 0.018, 0.12, 0.72], "C left in broken ligands by its first dose": [10, 9.6, 9.4, 9.1, 8.8, 10, 12], "at_325_°C_where_the_cycles_give_no_growth": {"left_on_each_nm2": {"NO*": 2.3, "CoO(iPr-amd)*": 1.2}, "most_limiting_step": "The face is still slowly filling with C, of which the doses remove less than they bring."}}, "RPBE": {"outcomes": {"50 to 525 °C": "no growth of Co, with solid Co3O4 favoured", "550 to 650 °C": "no growth of Co"}, "°C": [100, 150, 200, 250, 300, 350, 400], "Co in a cycle": [0, 0, 0, 0, 0, 0, 0], "Co from the precursor alone, with no sink for its carbon": [0, 0, 0, 0, 0, 0, 0], "Co from the precursor alone, if its residues can form solids, and its carbon graphite, with no barrier": [0, 0, 0, 0, 0, 0, 0], "C left in broken ligands by its first dose": [0, 0, 0, 0, 0, 0, 0], "at_400_°C_where_the_cycles_give_no_growth": {"left_on_each_nm2": {"O*": 9.9}}}, "rev-vdW-DF2, if every adsorbate crowds every other": {"50 °C": "no growth of Co, with solid C favoured", "75 to 650 °C": "no growth of Co, with solid Co3O4 favoured"}}, "one_simulated_cycle": {"about": "Cycle 9 of rev-vdW-DF2's simulation at 375 °C, on each nm². Only the largest amounts are given.", "doses": [{"dose": "Co(iPr-amd)2", "gases_given_off_less_taken_up": {"H2(g)": 19, "HCN(g)": 5.0, "CO2(g)": 4.3, "Co(iPr-amd)2(g)": -1.3, "CO(g)": 1.2, "H2O(g)": 0.48, "CH3CN(g)": 0.15}, "left_after_its_purge": {"C*": 8.9, "O*": 3.9, "CN*": 0.36, "C2*": 0.34, "N*": 0.18}}, {"dose": "O3", "gases_given_off_less_taken_up": {"O2(g)": 22000000, "O3(g)": -15000000, "CO2(g)": 9.8}, "left_after_its_purge": {"O*": 14, "NO*": 0.29, "CN*": 0.14, "N*": 0.11}}]}, "simulated_window_up_to_400_°C": {"rev-vdW-DF2": "350 to 400 °C", "r²SCAN+rVV10": "325 to 400 °C", "optB88-vdW": "350 to 400 °C", "RPBE": "none", "agreement": "The functionals disagree on whether there is one.", "rev-vdW-DF2, if every adsorbate crowds every other": "none", "rev-vdW-DF2, if the steps whose tops weren't found have no barrier": "350 to 400 °C", "what the precursor's own deposition leaves of each window if its carbon can also become graphite with no barrier": {"rev-vdW-DF2": "350 to 375 °C", "r²SCAN+rVV10": "none", "optB88-vdW": "350 to 375 °C"}, "caveat": "Within rev-vdW-DF2's window, a long dose of the precursor by itself favours solid C. It might go on decomposing on that solid, which the model can't show, so a real window may end far lower.", "solids_within_a_cycle": "At 375 °C rev-vdW-DF2 favours solid C after Co(iPr-amd)2, by 0.69 eV an atom; and Co3O4 after O3, by 0.79 eV an atom. The model keeps such atoms on top, for another dose to remove, so a real film may be less pure, or that solid.", "self-limited growth, without the window's other conditions": {"rev-vdW-DF2": "350 to 400 °C", "r²SCAN+rVV10": "300 to 400 °C", "optB88-vdW": "350 to 400 °C", "RPBE": "none"}}}